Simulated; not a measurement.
{"formula": "Ba2Zn3Ge5", "space_group": "Ibam", "property": "relaxed structure and formation energy", "method": {"name": "r²SCAN", "program": "dft", "known_error": "On alloys and other crystals with few anions or none in our tests, it missed measured formation enthalpies by 0.05 eV per atom and volumes by 1.5% on average. Its competing phases and elements may have used any of our builds. Put on one zero, their energies agreed within 0.13 meV per atom in nine of ten, but about one magnetic run in fifty ended in another state."}, "notes": ["A learned potential took the relaxation's first steps, and DFT finished it. No distortion of lower symmetry was looked for, except any that an order of spins or orbitals brings, so the crystal may be unstable against one.", "The hull is built from a list of measured and predicted phases of these elements, in the same method. Most of those were relaxed by a learned potential and then loosely by DFT, which in a few left the potential's cell as it was.", "The states at the Fermi level are averaged over about 0.1 eV.", "A label such as Zn1 counts that element's sites, in the structure's order.", "The formation energy is relative to bcc Ba, hcp Zn and diamond Ge.", "Our list of phases has no other structure of this formula, so none was compared."], "structure": {"cell": {"a": 10.386, "b": 13.092, "c": 6.519}, "sites": [["Ba", "8j", 0.2483, 0.3746, 0], ["Zn", "4a", 0, 0, 0.25], ["Zn", "8j", 0.12, 0.6262, 0], ["Ge", "4b", 0.5, 0, 0.25], ["Ge", "8g", 0, 0.2442, 0.25], ["Ge", "8j", 0.1302, 0.1181, 0]], "relaxed_in": "r²SCAN", "before_relaxation": {"source": "a calculated one from the Alexandria database", "space_group": "Ibam", "cell": {"a": 10.529, "b": 13.239, "c": 6.56}, "sites": [["Ba", "8j", 0.2498, 0.375, 0], ["Zn", "4a", 0, 0, 0.25], ["Zn", "8j", 0.1218, 0.6264, 0], ["Ge", "4b", 0.5, 0, 0.25], ["Ge", "8g", 0, 0.246, 0.25], ["Ge", "8j", 0.1299, 0.1186, 0]]}}, "values": {"formation_energy_eV_per_atom": -0.379, "energy_above_hull_meV_per_atom": 50, "cohesive_energy_eV_per_atom": 3.17, "band_gap_eV": 0.0, "states_at_fermi_level_per_eV_per_atom": 0.28, "unenhanced_sommerfeld_coefficient_mJ_per_K2_per_mol_of_atoms": 0.66, "density_g_per_cm3": 6.25, "volume_Å3_per_atom": 22.16, "magnetic_order": "none", "dimensions_of_bonding": 3, "is_polar": false, "nearest_neighbours_Å": {"Zn–Ge": 2.6, "Ba–Ge": 3.43}, "neighbours": {"Ba": "10 Ge at 3.43 to 3.58 Å and 6 Zn at 3.49 to 3.55 Å [1 more Ge at 3.97 Å]", "Zn1": "6 Ge (4 at 2.62 and 2 at 3.20 Å), 2 Zn at 3.26 Å and 4 Ba at 3.49 Å", "Zn2": "5 Ge (1 at 2.60, 2 at 2.63 and 2 at 2.66 Å) and 4 Ba (2 at 3.52, 1 at 3.53 and 1 at 3.55 Å)", "Ge1": "4 Zn at 2.63 Å, 4 Ge (2 at 3.26 and 2 at 3.35 Å) and 4 Ba at 3.46 Å", "Ge2": "3 Zn (2 at 2.66 and 1 at 3.20 Å), 2 Ge at 2.69 Å and 4 Ba (2 at 3.45 and 2 at 3.50 Å) [3 more Ge at 3.26 to 3.35 Å]", "Ge3": "3 Zn (1 at 2.60 and 2 at 2.62 Å), 2 Ge at 2.69 Å and 4 Ba (1 at 3.43, 2 at 3.50 and 1 at 3.58 Å) [1 more Ba at 3.97 Å]"}, "lowest_mixture_of_other_formulas": [{"formula": "BaZn2Ge2", "space_group": "I4/mmm", "share_of_atoms": 0.75, "formation_energy_eV_per_atom": -0.446, "structure_is_from": "the Materials Project"}, {"formula": "BaGe2", "space_group": "Pnma", "share_of_atoms": 0.15, "formation_energy_eV_per_atom": -0.631, "structure_is_from": "the Materials Project"}, {"formula": "Ge", "share_of_atoms": 0.1}], "energy_above_that_mixture_meV_per_atom": 50}, "notes_on_the_results": {"notes": ["By learned potentials' estimate, a mixture with Ba₄Zn₃Ge₂₀ (structure by analogy, space group Ama2), which is large and not calculated here, lies about 4 meV per atom below the lowest calculated mixture of competing phases. That is too little for an estimate to count, so the energy above the hull may be too low. The estimate rests on a structure that a learned potential relaxed, and DFT didn't.", "The relaxed crystal is itself among the listed phases, one from Alexandria.", "No lower state came from starting with parallel spins.", "Its electrons could fill whole bands, but these overlap the next by at least 1.06 eV."]}, "run_times": {"relaxation_and_ground_state": ["The learned potential PET-MAD, first guess at the structure, which DFT may not use (20 atoms): 13 s on 4 vCPUs (AMD EPYC).", "r²SCAN single point, 2 runs (20 atoms): 34 s (24 k-points, spin-polarised) and 73 s (96 k-points, light settings) on 4 vCPUs (Intel Xeon).", "r²SCAN single point, 3 runs (20 atoms): from 21 s (96 k-points, spin-polarised, light settings) to 37 s (256 k-points) on 16 vCPUs (Intel Xeon), summing to 91 s.", "r²SCAN relaxation (20 atoms, 96 k-points, 5 steps): 37 s on 16 vCPUs (Intel Xeon).", "r²SCAN single point with band energies (20 atoms, 96 k-points, bands at 116 k-points): 44 s on 16 vCPUs (Intel Xeon).", "Together these used 54 vCPU-minutes."]}}